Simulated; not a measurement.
{"formula": "V4Si2N", "space_group": "Pbam", "property": "magnetic ground state among collinear orders", "method": {"name": "r²SCAN", "program": "dft", "known_error": "On metals of V to Ni other than oxides and halides in our tests, it told rightly whether a magnet has a net moment or is an antiferromagnet in 82 of 96, made strong magnets' net moments 14% too large on average, and gave moments to 13 of 22 that have no magnetic order. Its competing phases and elements may have used any of our builds. Put on one zero, their energies agreed within 0.13 meV per atom in nine of ten, but about one magnetic run in fifty ended in another state."}, "notes": ["The moments are spins alone, and a site's is that within a sphere whose radius is about 0.4 of its atom's shortest bond.", "A label such as V1 counts that element's sites, in the structure's order.", "The polarisation is averaged over about 0.1 eV.", "Moments that are too large can reverse the polarisation's sign, as they do in iron.", "In our tests r²SCAN made most magnetic metals' net moments too large, a few by over half. A weak moment can be several times too large, and even a large one may not be real."], "caution": "Some of these results are doubtful; see the notes after them.", "values": {"magnetic_order": "ferromagnetic", "kind_of_order_is_decided_in_this_method": false, "net_moment_μB_per_formula_unit": 0.25, "magnetisation_T": 0.034, "site_moments_μB": {"V1": 0.15, "V2": -0.06}, "spin_polarisation_at_fermi_level_percent": 6}, "structure": {"cell": {"a": 6.455, "b": 8.923, "c": 2.914}, "sites": [["V", "4g", 0.1808, 0.0775, 0], ["V", "4h", 0.1417, 0.8027, 0.5], ["Si", "4g", 0.0614, 0.3665, 0], ["N", "2b", 0, 0, 0.5]], "relaxed_in": "r²SCAN", "starting_structure": "a calculated one from the Alexandria database"}, "ground_state": {"method": "r²SCAN", "program": "dft", "energy_above_hull_meV_per_atom": 74}, "notes_on_the_results": {"notes": ["The magnetic order is undecided, since the lowest states are too close to rank with confidence. The values are for one of them. The pairs that N bridges at over 140° are V–N–V at 3.98 Å (180°). DFT often gives a metal weak moments that the real one lacks, so this one's may not be real.", "This is the lowest state found from nine collinear starts. With the full k-points, and relaxed only where that promised a gain, the best other state, which has no moments, lies 0.5 meV per magnetic atom higher. The atoms that count as magnetic here are half of the V."]}}